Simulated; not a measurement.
{"formula": "Li2La2Ti3O10", "space_group": "I4/mmm", "property": "orbital make-up of the electronic states", "method": {"name": "r²SCAN, with Löwdin's projections of the states", "program": "our DFT code", "known_error": "In our tests on 61 crystals, our DFT code and VASP agreed within 0.05 eV on a centre and 1 point on a share nine times in ten, but another choice of orbitals often changes a share by 10 to 60% of itself, and typically moves a centre by 0.1 eV, or by 0.3 for an early metal's d and 0.7 for a metal's p."}, "notes": ["Our DFT code projects the states on free atoms' orbitals, made orthogonal by Löwdin's method, and our own script averages over energy, so counts and shares are approximate.", "A shell's centre is the mean energy of the middle 80% of its filled states, over all its element's atoms, and its marks are the means around their 10% and 90% points. Its count includes its share of the bonds, so a formally empty shell has one too.", "What a shell has below the lowest energy that is counted, as in the 2s bands of N, O and F, is left out, so its count can be short.", "Energies are from the valence-band top, and states are counted down to −12 eV. A shell may have gaps between its marks, so its centre is a mean and needn't be a level. Weight in a distant band can pull a mark far out, and the centre too.", "The shares of the highest filled and the lowest empty state are means over any states that are degenerate with them. Those within 0.3 eV can differ, since a flatter band nearby can outweigh that state.", "The rest of the states lies in shells that aren't named, such as most elements' outer s, or in no orbital, as between the atoms. Most metals' empty p shells aren't projected on, so their neighbours' counts and shares take in part of that weight.", "The d shell of La is wide enough to take in part of the neighbours' states, so its weight in the filled states can be too high.", "The f shell of La is empty in the free atom, so its count is mixed in from other states, and its weight in the filled states depends much on the projection.", "The remaining notes are on the crystal's structure and ground state.", "The gap in r²SCAN is typically 20 to 30% too narrow, by our tests."], "structure": {"cell": {"a": 3.851, "c": 26.351}, "sites": [["Li", "4d", 0, 0.5, 0.25], ["La", "4e", 0, 0, 0.4183], ["Ti", "2a", 0, 0, 0], ["Ti", "4e", 0, 0, 0.1591], ["O", "4c", 0, 0.5, 0], ["O", "4e", 0, 0, 0.0731], ["O", "4e", 0, 0, 0.2261], ["O", "8g", 0, 0.5, 0.144]], "relaxed_in": "r²SCAN", "starting_structure": "a calculated one from the Materials Project"}, "values": {"filled_shells": {"La 5d": {"electrons_per_atom": 1.1, "centre_eV": -2.66, "lower_mark_eV": -4.1, "upper_mark_eV": -0.9}, "La 4f": {"electrons_per_atom": 0.2, "centre_eV": -1.6, "lower_mark_eV": -3.6, "upper_mark_eV": -0.4}, "Ti 3d": {"electrons_per_atom": 2.0, "centre_eV": -3.08, "lower_mark_eV": -4.1, "upper_mark_eV": -1.5}, "O 2p": {"electrons_per_atom": 4.9, "centre_eV": -2.09, "lower_mark_eV": -3.8, "upper_mark_eV": -0.5}}, "shares_within_0.3_eV_of_the_valence_band_top_percent": {"O 2p": 95, "La 5d": 1, "La 4f": 1, "Ti 3d": 1, "the rest": 2}, "shares_within_0.3_eV_of_the_conduction_band_bottom_percent": {"Ti 3d": 91, "La 5d": 3, "O 2p": 3, "La 4f": 2}, "shares_of_the_highest_filled_state_percent": {"O 2p": 96, "La 4f": 3, "the rest": 1}, "shares_of_the_lowest_empty_state_percent": {"Ti 3d": 94, "La 5d": 4, "La 4f": 2}}, "ground_state": {"method": "r²SCAN", "program": "our DFT code", "energy_above_hull_meV_per_atom": 15, "magnetic_order": "none"}, "run_times": {"this_property": ["Our DFT code, r²SCAN single point with density of states (17 atoms, 7×7×7 k-mesh, 15×15×15 k-mesh for the density of states): 29 s on 16 vCPUs (AMD EPYC)."]}}